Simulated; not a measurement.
{"formula": "RbPuSbO6", "space_group": "Imma", "property": "magnetic ground state among collinear orders", "method": {"name": "r²SCAN", "program": "dft", "known_error": "On compounds of Ce, Yb and the actinides in our tests, it told rightly whether a magnet has a net moment or is an antiferromagnet in 29 of 41, and gave moments to 30 of 43 that have no magnetic order."}, "notes": ["The moments are spins alone, and a site's is that within a sphere whose radius is about 0.4 of its atom's shortest bond.", "A label such as O3 counts that element's sites, in the structure's order.", "The values with spin–orbit coupling rest on a further run, with no atom moved and the spins started along c. All the others leave it out. A small change in an actinide's spin doesn't show that the coupling matters little.", "A partly filled 5f shell has several states in r²SCAN, and a calculation can end in one that is up to 0.1 eV per atom above the lowest, with another gap and another ranking of the magnetic orders.", "The moments on plutonium are the spins alone, without the orbital moment, which opposes the spin and is usually as large or larger. The real moments on plutonium, and their order, may be quite different, or they may vanish.", "r²SCAN puts the filled 5f levels of plutonium too high and the empty ones too low, so the real gap may be much wider than r²SCAN's, as it was by 1.5 to 2 eV in our tests of three dioxides.", "The ground state's two gaps alone don't show whether spin–orbit coupling has inverted the bands.", "With spin–orbit coupling a gap in r²SCAN is usually too narrow, unless the bands are inverted, so it needn't be nearer the real one than the gap without."], "caution": "Some of these results are doubtful; see the notes after them.", "structure": {"cell": {"a": 7.26, "b": 7.761, "c": 10.686}, "sites": [["Rb", "4e", 0, 0.25, 0.6069], ["Pu", "4a", 0, 0, 0], ["Sb", "4c", 0.25, 0.25, 0.25], ["O", "4e", 0, 0.25, 0.318], ["O", "4e", 0, 0.25, 0.9287], ["O", "16j", 0.1984, 0.0651, 0.1259]], "relaxed_in": "r²SCAN", "starting_structure": "a calculated one from the Alexandria database"}, "values": {"magnetic_order": "antiferromagnetic", "kind_of_order_is_decided_in_this_method": true, "net_moment_μB_per_formula_unit": 0.0, "site_moments_μB": {"Pu": [2.03, -2.03], "O3": [0.07, -0.07]}, "with_spin_orbit": {"sizes_of_spin_moments_μB": {"Pu": 1.82}}, "without_it_on_the_same_k_points": {"sizes_of_spin_moments_μB": {"Pu": 2.03}}, "list_of_orders": [{"order": "the ground state's order (spins opposed in all of the Pu–Pu pairs at 3.88 Å and all at 6.46 Å)", "energy_meV_per_magnetic_atom": -8.3}, {"order": "spins opposed in all of the Pu–Pu pairs at 3.88 Å and half at 6.46 Å", "energy_meV_per_magnetic_atom": -6.9}, {"order": "spins opposed in all of the Pu–Pu pairs at 3.88 Å and none at 6.46 Å", "energy_meV_per_magnetic_atom": -6.6}, {"order": "spins opposed in half of the Pu–Pu pairs at 3.88 Å and half at 6.46 Å", "energy_meV_per_magnetic_atom": -3.7}, {"order": "parallel spins", "energy_meV_per_magnetic_atom": 0}]}, "ground_state": {"method": "r²SCAN", "program": "dft", "energy_above_hull_meV_per_atom": 64}, "notes_on_the_results": {"notes": ["By their coarse meshes of k-points, the list's energies can be several meV off.", "Spins are opposed in all of the Pu–Pu pairs at 3.88 Å. The spins form alternating (011) layers, 3.1 Å apart.", "This is the lowest state found from nine collinear starts. The list's distances and energies, per Pu, are from rougher runs with fewer k-points, on the structure relaxed from parallel spins. With the full k-points, and relaxed only where that promised a gain, this state lies 8.2 meV per Pu below parallel spins. Relaxing this order promised next to no gain, so its structure is the one to which the parallel start relaxed. The list leaves out further states, from −1.1 up. In the list, the state at 0 is a metal."]}}